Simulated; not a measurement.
{"formula": "MgZrIrIn", "space_group": "F-43m", "property": "lattice thermal conductivity", "of": {"temperature_K": 300}, "method": {"name": "the phonons' Boltzmann equation with three-phonon, four-phonon and isotope scattering, and wave-like tunnelling between branches, on forces from r²SCAN", "program": "The DFT code, phono3py 4.13 and FourPhonon 1.3, with our own scripts for the force constants", "known_error": "In our test of r²SCAN near 300 K on 44 crystals that are bonded in three dimensions, it lay typically 13% above single crystals' measured values and 50% above polycrystals', and one in ten was off by a factor of 2."}, "notes": ["The crystal is taken as perfectly ordered, and any mixing of its elements on one kind of site, as in a solid solution, would usually lower the conductivity, and greatly if their masses differ widely.", "The conductivity is a mean over directions, for the perfect lattice as it is at 0 K, whether or not that survives to this temperature.", "The force constants were fitted to the forces in 84 randomly displaced supercells, with Born charges found by perturbation theory with r²SCAN.", "The strongest bonds set the cubic forces' share, which says little of a loosely held atom.", "The carriers' medians are weighted by the heat that each mode carries, and that of the free path needn't be the product of the other two. These medians follow whichever modes still carry the heat, so more scattering can raise them.", "Branches are counted from the lowest at each wavevector.", "The phonons' mesh has 3,375 wavevectors, and a listed mode's share of the heat is that of all its equivalent wavevectors together. The modes nearest Γ also stand for the longer waves that the mesh misses, so their shares, and those of the lowest frequencies, depend on the mesh.", "Tunnelling between branches is in the conductivity, and is left out of the shares of the heat and of the medians.", "Wavevectors q are in the reciprocal axes of the conventional cell.", "The values leave out spin–orbit coupling.", "The remaining notes are on the crystal's structure and ground state.", "In an intermetallic compound, boride, carbide or silicide of a transition metal, the gap in r²SCAN can be too wide as well as too narrow."], "values": {"conductivity_W_per_m_K": 5.8, "isotopically_pure_conductivity_W_per_m_K": 5.9, "conductivity_in_100_nm_grains_W_per_m_K": 4.3, "frequency_below_which_heat_is_carried_in_100_nm_grains_cm-1": {"50%": 67, "90%": 139}, "percent_of_heat_by_the_lowest_three_branches_in_100_nm_grains": 79, "lattice_thermal_diffusivity_mm2_per_s": 2.7, "isochoric_heat_capacity_MJ_per_m3_K": 2.16, "heat_carriers": {"median_free_path_nm": 23, "median_speed_km_per_s": 2.2, "median_lifetime_ps": 9.6, "percent_of_heat_capacity_that_carries_half_the_heat": 2.4}, "frequency_below_which_heat_is_carried_cm-1": {"50%": 60, "90%": 122}, "percent_of_heat_by_frequency_cm-1": {"0 to 20": 5, "20 to 40": 22, "40 to 60": 23, "60 to 80": 23, "80 to 100": 7, "100 to 120": 9, "120 to 140": 3, "140 to 160": 4, "over 160": 3}, "percent_of_heat_by_branch": {"1": 34, "2": 21, "3": 29, "4": 4, "5": 4, "6": 2, "7 to 12": 6}, "modes_that_carry_the_most_heat": [{"branch": 3, "at": "q = (1/15, 1/15, 1/15)", "equivalent_wavevectors": 8, "frequency_cm-1": 30, "speed_km_per_s": 5.1, "lifetime_ps": 33, "percent_of_heat": 3.7}, {"branch": 3, "at": "q = (2/15, 0, 0)", "equivalent_wavevectors": 6, "frequency_cm-1": 28, "speed_km_per_s": 4.0, "lifetime_ps": 72, "percent_of_heat": 3.7}, {"branch": 3, "at": "q = (1/5, 1/15, 1/15)", "equivalent_wavevectors": 24, "frequency_cm-1": 52, "speed_km_per_s": 4.5, "lifetime_ps": 16, "percent_of_heat": 3.0}, {"branch": 1, "at": "q = (1/5, 1/15, 1/15)", "equivalent_wavevectors": 24, "frequency_cm-1": 26, "speed_km_per_s": 3.0, "lifetime_ps": 29, "percent_of_heat": 2.5}, {"branch": 1, "at": "q = (1/3, 1/5, 1/15)", "equivalent_wavevectors": 48, "frequency_cm-1": 37, "speed_km_per_s": 2.8, "lifetime_ps": 17, "percent_of_heat": 2.1}, {"branch": 3, "at": "q = (2/15, 2/15, 0)", "equivalent_wavevectors": 12, "frequency_cm-1": 46, "speed_km_per_s": 4.5, "lifetime_ps": 19, "percent_of_heat": 2.0}, {"branch": 1, "at": "q = (4/15, 2/15, 0)", "equivalent_wavevectors": 24, "frequency_cm-1": 31, "speed_km_per_s": 3.3, "lifetime_ps": 21, "percent_of_heat": 1.9}, {"branch": 2, "at": "q = (1/15, 1/15, 1/15)", "equivalent_wavevectors": 8, "frequency_cm-1": 13, "speed_km_per_s": 2.2, "lifetime_ps": 89, "percent_of_heat": 1.9}], "heat_capacity_weighted_anharmonic_linewidth_percent_of_frequency": 1.2, "cubic_forces_at_classical_thermal_displacements_percent_of_harmonic": 13, "four_phonon_percent_of_heat_carrying_phonons_scattering": 5, "tunnelling_percent_of_conductivity": 4}, "structure": {"cell": {"a": 6.596}, "sites": [["Mg", "4a", 0, 0, 0], ["Zr", "4c", 0.25, 0.25, 0.25], ["Ir", "4b", 0.5, 0.5, 0.5], ["In", "4d", 0.75, 0.75, 0.75]], "relaxed_in": "r²SCAN", "starting_structure": "a calculated one from the Open Quantum Materials Database"}, "ground_state": {"method": "r²SCAN", "program": "dft", "energy_above_hull_meV_per_atom": 28, "magnetic_order": "none"}, "notes_on_the_results": {"notes": ["The conductivity would be 5% higher without four-phonon scattering, and 2% higher in the relaxation-time approximation.", "Our own correction for the longest sound waves, which phono3py's mesh samples poorly, gives 7% of the conductivity.", "The grains' walls are taken to scatter every phonon. The conductivity in grains includes 0.16 W/(m K) of tunnelling, which was calculated again with the walls' scattering added to the modes' widths.", "Tunnelling isn't calculated again for the mean values without four-phonon scattering and with one isotope of each element, but is held at 0.22 W/(m K).", "By the fitted force constants, the lowest optical mode at Γ is 127 cm⁻¹, with 53% of its kinetic energy on Ir, 28% on In and 11% on Mg; and the lowest mode of the waves that double the cell, at X, is 63 cm⁻¹, moving the atoms mostly across the wavevector, with 59% of its kinetic energy on Ir and 28% on In. A mode can be low because its atoms are heavy, so these shares needn't show which atom is held most loosely.", "A separate calculation of its harmonic spectrum, by frozen waves, found no imaginary mode at its own wavevectors."]}, "run_times": {"this_property": ["Drawing of randomly displaced supercells: 1 s on 4 vCPUs (AMD EPYC).", "r²SCAN single point, 80 runs: from 8 s (16 atoms, 16 k-points) to 29 s (28 atoms, 16 k-points) on 4 vCPUs (AMD EPYC), summing to 25 min.", "r²SCAN single point, 8 runs (32 atoms): from 10 s (16 k-points) to 21 s (36 k-points) on 16 vCPUs (AMD EPYC), summing to 1.9 min.", "r²SCAN DFPT permittivity and Born charges with their ground state (4 atoms, 6×6×6 k-mesh, further k-points of its own for the field's response): 14 s on 4 vCPUs (AMD EPYC).", "phono3py and FourPhonon, phonon Boltzmann transport with three-phonon scattering and randomly sampled four-phonon processes, after a fit of force constants to given forces (4 atoms, 3,375 three-phonon q-points): 1.7 min on 16 vCPUs (AMD EPYC).", "Together these used 2.7 vCPU-hours."]}}